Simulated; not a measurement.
{"formula": "SnV4O12", "space_group": "C2", "property": "dielectric response", "method": {"name": "r²SCAN perturbation theory, at 0 K", "program": "dft", "known_error": "In our tests against measurements, in r²SCAN, electronic permittivities under 5, in transition metals' compounds, were typically 10% off (4 crystals), and static ones under 20 were 4% off (85, mostly measured at room temperature)."}, "notes": ["The indices and the reflectance, at normal incidence, hold well below the gap and above the vibrations, and the polarisability is by Clausius and Mossotti's relation. A single permittivity is a mean over directions, and the single index and the reflectance follow from the mean electronic permittivity. The principal indices are listed lowest first, and the birefringence is their spread.", "Tensors have x along a and y in the plane of a and b, and a Born tensor is that of the atom at its site's listed position, with a row for each direction of the field. An element's sites are numbered in the structure's order.", "The listed frequencies are harmonic, at Γ and transverse, with each degenerate set given once. Stability away from Γ wasn't calculated.", "The static permittivity is for a cell that keeps its shape, so it leaves out any part from a piezoelectric strain.", "The values leave out spin–orbit coupling.", "The remaining notes are on the crystal's structure and ground state.", "In our tests on thirteen oxides of pentavalent V, the gap in r²SCAN was from 13% narrower than the measured one to 30% wider, and more often wider."], "caution": "Some of these results are doubtful; see the notes after them.", "values": {"static_permittivity": 8.29, "electronic_permittivity": 3.78, "ionic_permittivity": 4.51, "refractive_index": 1.94, "principal_refractive_indices": [1.848, 1.904, 2.074], "birefringence": 0.226, "reflectance_below_the_gap": 0.103, "electronic_polarisability_Å3_per_formula_unit": 28.8, "static_permittivity_tensor": [[7.44, 0, -1.11], [0, 7.4, 0], [-1.11, 0, 10.0]], "electronic_permittivity_tensor": [[3.5, 0, -0.25], [0, 3.63, 0], [-0.25, 0, 4.22]], "born_charges_e": [{"site": "Sn", "mean": 5.39, "tensor": [[6.33, 0, 0.99], [0, 5.35, 0], [0.66, 0, 4.5]]}, {"site": "V1", "mean": 4.42, "tensor": [[3.85, 0.86, -0.88], [0.53, 4.12, 0.01], [-1.17, 0.09, 5.3]]}, {"site": "V2", "mean": 4.14, "tensor": [[3.22, -0.16, -0.69], [0.54, 3.45, 0.18], [-0.19, -0.11, 5.73]]}, {"site": "O1", "mean": -1.75, "tensor": [[-2.18, -0.02, -1.09], [0.4, -0.86, 0.52], [-1.28, -0.13, -2.22]]}, {"site": "O2", "mean": -1.73, "tensor": [[-3.26, 0.65, -0.36], [0.8, -1.07, 0.01], [-0.07, -0.05, -0.85]]}, {"site": "O3", "mean": -2.22, "tensor": [[-1.35, -0.81, 1.3], [-0.62, -1.35, 1.43], [1.09, 1.99, -3.96]]}, {"site": "O4", "mean": -2.07, "tensor": [[-1.7, -1.57, -0.07], [-1.32, -3.61, -0.06], [-0.03, -0.15, -0.9]]}, {"site": "O5", "mean": -2.41, "tensor": [[-1.21, 0.7, 1.27], [0.49, -1.36, -1.42], [1.33, -2.32, -4.67]]}, {"site": "O6", "mean": -1.08, "tensor": [[-0.54, 0.47, 0.03], [0.23, -2.0, 0.14], [0, 0.44, -0.69]]}], "infrared_active_frequencies_cm-1": [70, 75, 88, 95, 101, 112, 118, 144, 144, 162, 184, 186, 206, 223, 224, 228, 251, 257, 288, 306, 307, 319, 322, 336, 354, 356, 365, 378, 420, 430, 448, 457, 507, 531, 571, 572, 683, 689, 753, 798, 861, 867, 901, 930, 943, 974, 1041, 1062], "permittivity_that_each_adds": [0.01, 0.0, 0.08, 0.06, 0.1, 0.11, 0.05, 0.23, 0.29, 0.38, 0.05, 0.01, 0.03, 0.01, 0.05, 0.0, 0.07, 0.06, 0.07, 0.01, 0.05, 0.08, 0.02, 0.05, 0.06, 0.02, 0.18, 0.0, 0.02, 0.04, 0.06, 0.06, 0.01, 0.0, 0.3, 0.0, 1.05, 0.01, 0.19, 0.1, 0.32, 0.09, 0.02, 0.07, 0.0, 0.02, 0.03, 0.0], "other_optical_frequencies_cm-1": [], "highest_polar_longitudinal_frequency_cm-1": 1075}, "structure": {"cell": {"a": 10.219, "b": 8.897, "c": 5.867, "beta": 110}, "sites": [["Sn", "2a", 0, -0.0071, 0], ["V", "4c", 0.1966, 0.3287, 0.9781], ["V", "4c", 0.209, 0.5084, 0.4951], ["O", "4c", 0.1163, -0.0001, 0.3557], ["O", "4c", 0.1297, 0.8295, 0.9466], ["O", "4c", 0.1349, 0.4262, 0.7041], ["O", "4c", 0.1332, 0.1519, 0.9425], ["O", "4c", 0.1496, 0.4215, 0.198], ["O", "4c", 0.1667, 0.6805, 0.4633]], "relaxed_in": "r²SCAN", "starting_structure": "a calculated one from the Materials Project"}, "ground_state": {"method": "r²SCAN", "program": "dft", "energy_above_hull_meV_per_atom": 37, "magnetic_order": "none"}, "notes_on_the_results": {"notes": ["The k-mesh may be coarse for the vibrations. It wasn't refined further, since a small error in their forces would change the static permittivity by under 4%.", "Of the 4.51 that the ions add to the mean permittivity, 1.05 comes from the vibration at 683 cm⁻¹ (kinetic energy 70% O and 30% V) and 0.38 from that at 162 cm⁻¹ (48% O, 40% Sn and 12% V). The lowest vibration that adds 0.1 or more is at 101 cm⁻¹ (70% O and 20% V), and adds 0.10. The polar vibrations' mean frequency, weighted by what each adds and taken over inverse squares, is 228 cm⁻¹. That leaves out those under 95 cm⁻¹, which together add only 0.09.", "The lowest optical vibration's kinetic energy is 60% O and 39% V, and the highest one's 75% O and 25% V."]}, "run_times": {"this_property": ["r²SCAN DFPT Γ-point phonons, permittivity and Born charges with their ground state (17 atoms, 36 k-points, further k-points of its own for the field's response): 48 s on 16 vCPUs (AMD EPYC)."]}}